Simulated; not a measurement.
{"formula": "RbTi2Br9", "space_group": "P2/c", "property": "point defect", "of": {"defect": "Ba on Rb's site"}, "method": {"name": "HSE06 supercell at one k-point, with the atoms held where r²SCAN+rVV10 left them after a search in PBEsol, and corrected for its size", "program": "VASP 6.6.1, with our DFT code for the band gap and the permittivities, and pydefect 0.10.1 for the correction"}, "notes": ["Charges from +1 to −1 were calculated, in a supercell of 48 atoms whose images lie 11.6 Å apart. There, at one mean-value k-point, away from Γ, VASP relaxed ten defect structures with PBEsol, and then, with r²SCAN+rVV10, the best at each charge that the defect held. A relaxation stops, often at its first step in the second functional, once it is predicted to gain under 4 meV more in the first or 8 meV in the second, and that gain is counted. One that runs out of steps may have up to 50 meV left. The size correction (after Kumagai and Oba) uses a static permittivity of 6.6 to 10.7 by axis.", "Only the nearest neighbours are listed, so longer bonds may be left out.", "The remaining notes are on the crystal's structure and ground state.", "The gap of a halide in r²SCAN+rVV10 is typically 25 to 35% too narrow, by our tests."], "caution": "Some of these results are doubtful; see the notes after them.", "values": {"host_band_gap_eV": 2.69, "stable_charges": [1, 0], "transition_levels": [{"charges": "+1/0", "above_valence_band_eV": 1.89, "below_conduction_band_eV": 0.8}]}, "structure": {"cell": {"a": 9.571, "b": 6.518, "c": 12.564, "beta": 113.09}, "sites": [["Rb", "2e", 0, 0.0856, 0.25], ["Ti", "4g", 0.3233, 0.245, 0.6321], ["Br", "2f", 0.5, 0.4571, 0.25], ["Br", "4g", 0.1067, 0.3985, 0.6534], ["Br", "4g", 0.2036, 0.0782, 0.0553], ["Br", "4g", 0.2944, 0.4022, 0.4541], ["Br", "4g", 0.4112, 0.0904, 0.8443]], "relaxed_in": "r²SCAN+rVV10", "starting_structure": "a guess, made by putting other elements into another crystal's structure, and relaxing or resizing it with learned potentials"}, "ground_state": {"method": "r²SCAN+rVV10", "program": "our DFT code", "energy_above_hull_meV_per_atom": 5, "magnetic_order": "none"}, "notes_on_the_results": {"notes": ["VASP then ran HSE06 on two of the defect's structures and on the perfect cell, with the atoms held. Those are the states that were stable in r²SCAN or might become so, and the hybrid hasn't tested any other charge. The valence-band top is the perfect cell's highest level, moved by r²SCAN's step from its k-point to the true top, and the gap of 2.7 eV is HSE06's by our DFT code.", "As the Fermi level rises through the gap, the defect's charge goes from +1 to 0. (+1/0) lies 1.89 eV above the valence-band top and 0.80 eV below the conduction-band bottom. No negative state was found to be stable in the gap.", "Counting from the valence-band top, the study from r²SCAN+rVV10's energies, in the same gap, has (+1/0) at 1.89 eV.", "At a charge of +1, it has 12 Br at 3.48 to 3.93 Å, where Rb had 12 Br at 3.62 to 3.85 Å. At a charge of 0, with one unpaired electron and 82% of the atoms' spin on one Ti, it has 12 Br at 3.50 to 3.88 Å, where Rb had 12 Br at 3.62 to 3.85 Å.", "At a charge of −1 the extra electrons spread widely from each of the search's usual starting structures that settled in PBEsol, whose conduction band lies too low. So four distorted starting structures were relaxed again at a k-point where that band lies 0.06 eV higher. None gave a settled structure with those electrons localised in the gap. A DX centre isn't ruled out.", "HSE06 often makes so wide a gap too narrow, by a few tenths of an eV or, in the widest, by over 2 eV, so levels may lie further from one edge or both than is given, and one just inside the true gap may be missed."], "on_the_method": {"known_error": "Twenty donors' levels were 0.13 eV from measured ones on average, but the eight deeper than 0.1 eV were 0.3 off and the worst 1.2."}}, "run_times": {"this_property": ["Our DFT code, r²SCAN single point (24 atoms, 12 k-points): 10 s on 4 vCPUs (Intel Xeon).", "Our DFT code, r²SCAN single point (24 atoms, 60 k-points): 14 s on 16 vCPUs (Intel Xeon).", "Our DFT code, r²SCAN single point with band energies, 4 runs (24 atoms): from 10 s (45 k-points, bands at 4 k-points) to 16 s (12 k-points, bands at 55 k-points) on 16 vCPUs, summing to 54 s.", "Our DFT code, HSE06 single point with band energies (24 atoms, 12 k-points, bands at 3 k-points): 2.4 min on 32 vCPUs (Intel Xeon).", "Our DFT code, r²SCAN DFPT Γ-point phonons, permittivity and Born charges with their ground state (24 atoms, 24 k-points, further k-points of its own for the field's response): 94 s on 16 vCPUs (AMD EPYC).", "pydefect, finite-size charge corrections, 11 runs: 2 to 3 s each on 4 vCPUs, summing to 27 s.", "Its runs, timed or not, include those on the perfect crystal, and the semilocal search for the defect's structures."]}}